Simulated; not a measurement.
{"formula": "NbPdSn", "space_group": "P6_3/mmc", "property": "orbital make-up of the electronic states", "method": {"name": "r²SCAN, with Löwdin's projections of the states", "program": "our DFT code", "known_error": "In our tests on 61 crystals, our DFT code and VASP agreed within 0.05 eV on a centre and 1 point on a share nine times in ten, but another choice of orbitals often changes a share by 10 to 60% of itself, and typically moves a centre by 0.1 eV, or by 0.3 for an early metal's d and 0.7 for a metal's p."}, "notes": ["Our DFT code projects the states on free atoms' orbitals, made orthogonal by Löwdin's method, and our own script averages over energy, so counts and shares are approximate.", "A shell's centre is the mean energy of the middle 80% of its filled states, over all its element's atoms, and its marks are the means around their 10% and 90% points. Its count includes its share of the bonds, so a formally empty shell has one too.", "Energies are from the Fermi level, and states are counted down to −12 eV, or −17 for Nb 4d, Sn 5s and Sn 5p. A shell may have gaps between its marks, so its centre is a mean and needn't be a level. Weight in a distant band can pull a mark far out, and the centre too.", "Densities of states are of both spins, and are converged to about 5%, except beside narrow peaks and in dips. Those at the Fermi level are averaged over about 0.1 eV, so beside a steep edge they take in its tail.", "The rest of the states lies in shells that aren't named, such as most elements' outer s, or in no orbital, as between the atoms. Most metals' empty p shells aren't projected on, so their neighbours' counts and shares take in part of that weight.", "These states are calculated without spin–orbit coupling, which would split Sn 5p."], "structure": {"cell": {"a": 4.598, "c": 5.862}, "sites": [["Nb", "2a", 0, 0, 0], ["Pd", "2c", "1/3", "2/3", 0.25], ["Sn", "2d", "1/3", "2/3", 0.75]], "relaxed_in": "r²SCAN", "starting_structure": "a calculated one from the Alexandria database"}, "values": {"filled_shells": {"Nb 4d": {"electrons_per_atom": 4.3, "centre_eV": -2.3, "lower_mark_eV": -5.8, "upper_mark_eV": -0.4}, "Pd 4d": {"electrons_per_atom": 9.3, "centre_eV": -3.93, "lower_mark_eV": -5.3, "upper_mark_eV": -2.1}, "Sn 5s": {"electrons_per_atom": 1.3, "centre_eV": -8.57, "lower_mark_eV": -9.9, "upper_mark_eV": -3.6}, "Sn 5p": {"electrons_per_atom": 2.8, "centre_eV": -3.75, "lower_mark_eV": -6.0, "upper_mark_eV": -1.1}}, "states_at_the_fermi_level_per_eV_per_atom": 0.85, "mean_states_per_eV_per_atom_in_ranges_from_the_fermi_level": {"−1.5 to 0 eV": 0.63, "−0.3 to 0 eV": 0.57, "0 to 0.3 eV": 1.05, "0 to 1.5 eV": 0.75}, "shares_at_the_fermi_level_percent": {"Nb 4d": 73, "Pd 4d": 13, "Sn 5p": 8, "Sn 5s": 1, "the rest": 6}, "states_at_the_fermi_level_per_eV_per_atom_of_its_element": {"Nb 4d": 1.86, "Pd 4d": 0.33, "Sn 5s": 0.018, "Sn 5p": 0.19}}, "ground_state": {"method": "r²SCAN", "program": "our DFT code", "energy_above_hull_meV_per_atom": 98, "magnetic_order": "none"}, "notes_on_the_results": {"notes": ["Within 1.5 eV of the Fermi level the density of states, per eV and atom and averaged over about 0.1 eV, is highest (1.13) at +0.10 eV. It stays above half of that from −0.13 to +0.93 eV. Within 1.5 eV of the Fermi level it is lowest (0.48) at +1.10 eV."]}, "run_times": {"this_property": ["Our DFT code, r²SCAN single point with density of states (6 atoms, 486 k-points, 3,179-point k-mesh for the density of states): 42 s on 4 vCPUs (Intel Xeon)."]}}